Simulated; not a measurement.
{"material": "amorphous Si₇₈Al₂₂ oxynitride with 64% N", "family": "silicate glasses and oxynitrides", "design": {"base": "Si", "second": "Al", "second_percent": 22, "third": null, "third_percent": 0, "fourth": null, "fourth_percent": 0, "nitrogen": 64}, "nominal_atomic_percent": {"Al": 9.05, "N": 37.68, "O": 21.2, "Si": 32.07}, "method": "One cell of this glass, which learned potentials quenched from the melt and DFT then relaxed. One cell's values scatter about the glass's. Springs kept the hot anions from pairing. So fast a quench leaves more disorder than a real glass has, and the composition may really crystallise or unmix. VASP then calculated the cells in r²SCAN+rVV10 at one k-point, without spin. A cell counts as relaxed if no force is over 0.15 eV/Å. A learned potential proposes how the ions follow a strain or a field, and directions in which it slides are pinned. That can leave one cell's modulus a fifth too high. The moduli are Voigt's averages, an upper bound. Neighbours are counted within 1.32 times the cation's usual distance to its three nearest anions, and their means are over the cations. The mean bond length averages each kind of bond's median. The formation energy is from the elements' crystals and molecules, whose runs had their own cutoff and k-meshes, with no correction. The electrons' responses are plain r²SCAN's. The spectrum is of independent electrons on a finer mesh, with the empty bands raised by HSE06's shift. Tauc's line is fitted where α is 30,000 to 200,000 per cm, and no gap is given where it ends well below the cells' lowest transitions. The index is at 633 nm, from ε∞ in a finite field, with that spectrum's dispersion.", "check_against_measurements": {"summary": "Against measurements on dense films and bulk glasses of oxides and oxynitrides, this method's mean error, and its root-mean-square error in a change, were: density 1% low and 5% (45 cases); Young's modulus 18% low and 21% (29 cases); index 1% high and 3% (34 cases); dielectric constant κ 3% low and 37% (76 cases); Tauc gap 13% low and 23% (31 cases, and 1 with no value). Over amorphous materials of all sorts, they were 1% high and 2% for 50 bond lengths, and 1% high and 13% for 53 coordination numbers. No formation energy or thermal conductivity was compared.", "properties": {"density": {"bar": "met", "least_change_taken_as_resolved": "12%"}, "Young's modulus": {"bar": "missed, with an error in a change of 21% (23% among films), against a bar of 11% and 64% for predicting no change", "least_change_taken_as_resolved": "26%"}, "refractive index": {"bar": "missed, with an error in a change of 4.1% among films, against a bar of 3.5% and 19% for predicting no change", "least_change_taken_as_resolved": "7%"}, "dielectric constant κ": {"bar": "missed, with an error in a change of 37% (45% among films), against a bar of 15% and 90% for predicting no change", "least_change_taken_as_resolved": "45%"}, "Tauc gap": {"bar": "missed, with an error in a change of 23%, against a bar of 9% and 39% for predicting no change", "least_change_taken_as_resolved": "26%"}, "mean bond length": {"bar": "missed, with an error in a change of 2.7% among films, against a bar of 2% and 22% for predicting no change", "least_change_taken_as_resolved": "4%"}, "mean coordination number": {"bar": "missed, with an error in a change of 13% (15% among films), against a bar of 10% and 69% for predicting no change", "least_change_taken_as_resolved": "17%"}}}, "atoms_in_the_cell": {"Al": 9, "N": 37, "O": 22, "Si": 32}, "density_g_per_cm3": 2.938, "youngs_modulus_gpa": 195.397, "mean_coordination": 4.098, "mean_bond_length_angstrom": 1.75, "formation_energy_ev_per_atom": -1.763, "static_dielectric_constant": 7.591, "refractive_index": 1.869, "tauc_gap_ev": 5.287, "bulk_modulus_gpa": 135.681, "shear_modulus_gpa": 77.54, "electronic_dielectric_constant": 3.414, "hse06_gap_between_levels_at_gamma_ev": 4.919, "failures": [], "structure_from_the_learned_potential": {"cubic_cell_side_angstrom": 10.492, "positions_angstrom": {"Al": [[10.102, 6.986, 10.159], [1.846, 1.618, 9.883], [2.512, 3.677, 8.173], [8.801, 5.991, 4.813], [4.858, 7.704, 0.973], [6.127, 9.888, 3.667], [3.359, 6.199, 4.165], [3.31, 4.985, 0.458], [10.039, 3.814, 8.94]], "N": [[0.308, 0.713, 5.591], [6.047, 8.488, 10.269], [6.096, 2.509, 8.75], [8.334, 1.964, 4.216], [8.269, 1.257, 6.92], [6.491, 4.676, 7.048], [2.006, 4.085, 1.295], [5.105, 5.889, 4.561], [6.21, 6.555, 1.644], [10.027, 9.924, 8.136], [2.143, 9.301, 1.631], [9.876, 10.029, 0.534], [8.681, 2.668, 9.353], [10.209, 5.089, 2.566], [1.285, 7.893, 9.4], [3.303, 7.016, 0.216], [8.088, 1.493, 1.465], [0.579, 7.164, 1.268], [7.764, 9.686, 2.749], [5.753, 2.201, 6.093], [4.117, 7.685, 2.833], [9.318, 5.132, 7.838], [8.614, 9.283, 5.625], [4.956, 0.178, 8.285], [9.342, 7.384, 3.716], [1.817, 9.262, 6.844], [1.63, 1.39, 1.148], [6.163, 10.397, 5.467], [4.628, 10.269, 2.704], [7.555, 0.063, 9.283], [7.136, 5.82, 9.676], [6.659, 8.112, 4.311], [7.476, 3.844, 1.449], [10.28, 0.267, 2.889], [0.812, 2.757, 3.573], [7.585, 6.711, 6.331], [10.203, 4.965, 5.199]], "O": [[2.586, 7.394, 5.076], [2.668, 5.145, 9.277], [1.032, 2.837, 8.931], [10.094, 3.096, 0.862], [4.936, 4.473, 0.528], [5.959, 1.99, 3.008], [1.914, 10.491, 9.305], [7.46, 4.964, 4.365], [2.364, 9.85, 4.183], [3.987, 3.75, 7.285], [1.389, 4.457, 7.12], [4.964, 1.273, 0.516], [2.191, 4.998, 3.893], [3.529, 2.346, 2.673], [3.207, 7.114, 7.622], [8.686, 8.08, 9.541], [6.471, 8.626, 7.572], [10.437, 5.196, 10.159], [8.69, 6.897, 1.048], [3.326, 0.815, 6.065], [3.383, 2.335, 9.314], [0.637, 6.921, 6.873]], "Si": [[7.349, 7.323, 0.063], [8.88, 0.092, 1.884], [7.113, 8.449, 6.09], [7.669, 5.613, 7.904], [8.381, 8.708, 3.981], [7.64, 1.652, 8.522], [4.832, 1.564, 9.406], [4.922, 0.692, 6.468], [1.872, 7.95, 0.68], [5.704, 6.973, 3.358], [0.658, 4.475, 3.916], [5.519, 3.348, 7.333], [3.283, 9.272, 2.95], [9.83, 6.716, 2.285], [10.196, 1.505, 4.097], [7.465, 2.497, 2.708], [1.989, 2.624, 2.238], [6.17, 9.557, 8.882], [1.952, 10.473, 5.637], [7.22, 1.438, 5.564], [4.706, 1.377, 2.136], [8.534, 2.801, 0.521], [2.059, 7.623, 6.519], [1.16, 9.436, 8.399], [9.478, 0.01, 6.571], [0.835, 10.474, 1.542], [0.377, 4.489, 1.12], [6.45, 5.48, 5.535], [2.667, 6.774, 9.082], [6.45, 5.012, 0.711], [0.144, 5.352, 6.748], [9.049, 9.759, 9.53]]}}, "structure_relaxed_by_dft": {"cubic_cell_side_angstrom": 10.438, "positions_angstrom": {"Al": [[10.054, 6.692, 9.579], [1.966, 1.464, 9.963], [2.473, 3.516, 8.184], [8.741, 6.088, 4.765], [4.761, 7.618, 0.979], [6.05, 9.805, 3.616], [3.359, 6.258, 4.12], [3.291, 4.912, 0.416], [10.173, 3.723, 8.742]], "N": [[0.304, 0.736, 5.585], [5.983, 8.443, 10.245], [6.098, 2.512, 8.692], [8.286, 2.002, 4.184], [8.235, 1.261, 6.869], [6.53, 4.632, 6.986], [2.007, 4.064, 1.341], [5.057, 5.777, 4.52], [5.92, 6.346, 1.673], [10.001, 9.872, 8.098], [1.99, 9.09, 1.672], [9.828, 10.033, 0.544], [8.693, 2.75, 9.233], [10.126, 5.137, 2.519], [1.29, 7.763, 9.196], [3.199, 6.916, 0.239], [7.983, 1.508, 1.383], [0.254, 7.125, 0.921], [7.688, 9.7, 2.74], [5.711, 2.172, 6.053], [4.06, 7.647, 2.818], [9.366, 5.594, 7.957], [8.565, 9.257, 5.586], [4.936, 0.188, 8.263], [9.397, 7.433, 3.673], [1.828, 9.204, 6.798], [1.761, 1.289, 1.295], [6.115, 10.274, 5.47], [4.53, 10.229, 2.706], [7.537, 0.075, 9.234], [7.109, 5.837, 9.609], [6.614, 8.053, 4.237], [7.436, 3.859, 1.404], [10.172, 0.323, 2.899], [0.809, 2.82, 3.616], [7.489, 6.725, 6.261], [10.069, 4.986, 5.236]], "O": [[3.08, 7.584, 5.154], [2.635, 5.081, 9.139], [1.084, 2.608, 9.046], [10.044, 2.987, 1.008], [4.906, 4.36, 0.3], [5.941, 1.971, 3.03], [1.975, 10.295, 9.351], [7.447, 5.032, 4.261], [2.26, 9.834, 4.121], [3.923, 3.714, 7.238], [0.951, 4.103, 7.339], [4.974, 1.286, 0.557], [2.051, 5.201, 3.988], [3.559, 2.434, 2.75], [3.526, 7.238, 7.735], [8.655, 8.025, 9.5], [6.452, 8.58, 7.554], [0.005, 4.978, 10.065], [8.252, 7.047, 1.314], [3.299, 0.807, 6.037], [3.413, 2.289, 9.301], [1.213, 6.612, 6.788]], "Si": [[7.332, 7.35, 10.437], [8.794, 0.143, 1.86], [7.009, 8.489, 6.016], [7.603, 5.713, 7.846], [8.356, 8.705, 3.929], [7.643, 1.672, 8.467], [4.876, 1.567, 9.391], [4.887, 0.673, 6.463], [1.69, 7.823, 0.606], [5.656, 6.862, 3.319], [0.575, 4.546, 3.906], [5.488, 3.341, 7.281], [3.207, 9.193, 2.929], [9.63, 6.74, 2.153], [10.121, 1.553, 4.106], [7.414, 2.515, 2.649], [2.006, 2.625, 2.31], [6.138, 9.512, 8.86], [1.918, 10.428, 5.596], [7.182, 1.433, 5.517], [4.661, 1.392, 2.173], [8.515, 2.822, 0.477], [2.426, 7.655, 6.552], [1.179, 9.355, 8.349], [9.43, 0.01, 6.536], [0.807, 10.384, 1.607], [0.365, 4.407, 1.134], [6.417, 5.451, 5.465], [2.722, 6.717, 9.019], [6.361, 4.982, 0.669], [0.162, 5.387, 6.737], [9.027, 9.712, 9.499]]}}, "run_times": ["melt and quench on the learned potential PET-MAD-S 1.6 (with VASP's single points, to correct its pressure), 6 runs (97 to 102 atoms): 6,983 to 9,244 s each on 4 vCPUs (AMD EPYC).", "r²SCAN+rVV10 relaxation in VASP, 6 runs (97 to 102 atoms): 198 to 857 s each on 16 vCPUs (AMD EPYC, Intel Xeon).", "r²SCAN response to a field in VASP, 4 runs (97 to 102 atoms): 378 to 2,384 s each on 16 vCPUs (AMD EPYC, Intel Xeon).", "r²SCAN+rVV10 force constants in VASP, 4 runs (97 to 102 atoms): 412 to 597 s each on 16 vCPUs (AMD EPYC, Intel Xeon).", "r²SCAN+rVV10 elastic constants in VASP, 6 runs (97 to 102 atoms): 501 to 728 s each on 16 vCPUs (AMD EPYC, Intel Xeon).", "HSE06 levels in VASP, 4 runs (97 to 102 atoms): 86 to 146 s each on 16 vCPUs (AMD EPYC).", "r²SCAN optical spectrum in VASP, 4 runs (97 to 102 atoms): 339 to 544 s each on 16 vCPUs (AMD EPYC, Intel Xeon)."]}